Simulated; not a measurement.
{"material": "amorphous Sb₂₃As₁₇Se₆₀", "family": "chalcogenide glasses", "design": {"Ge": 0, "As": 17, "Sb": 23, "Si": 0, "Ga": 0, "chalcogens": {"Se": 100}}, "nominal_atomic_percent": {"Sb": 23, "As": 17, "Se": 60.0}, "method": "Two learned potentials were used, both NEPs fitted to r²SCAN-D3. The second is the first, fitted further with 1,739 structures of Sb with S, Se or Te. The first cooled 16 melts of about 400 atoms from 1400 K at 0.5 K/ps in LAMMPS. The second cooled 16 melts of about 400 atoms from 1400 K at 0.5 K/ps in LAMMPS. The melts were cooled under 0.1 GPa, which was then released. The density and the number density are the first potential's, at 300 K, over the 16 of its glasses that stayed amorphous. The neighbours are the second's, at 300 K, over the 16 of its own that stayed amorphous, and its density is given apart, as that hasn't been compared with measurements. The mean coordination counts an atom's neighbours, which lie within 1.18 times the sum of the covalent radii. The neighbours are counted in the same way. The rest are means over small cells of about 80 atoms, which the second potential quenched faster, at its own density. r²SCAN-D3 in the DFT code relaxed the atoms without spin, with the volume held, and HSE06 was run on the result. A gap lies between a cell's highest filled and lowest empty levels at Γ. The gap without tail states leaves about four orbitals per hundred atoms out of each band. The formation energy is from the elements' crystals, with no correction. The quench is many orders of magnitude faster than any real melt's, and the glass has no hydrogen or pores, so a deposited film may be denser or lighter. This composition may crystallise or unmix when it is really melted. The potentials' structures are approximate, which can leave the gaps a little too narrow, and the second's haven't been compared with measurements. No glass with Sb and without Ge was compared with measurements. In such selenides the first potential has given Sb four Se at 2.72 Å, where measured Ge–Ga–Sb–Se glasses have three at 2.58 Å, so its network, and with it the density, may be an artefact.", "check_against_measurements": {"summary": "This method's density was compared with 44 bulk chalcogenide glasses. It was 5% low on average and 12% low at worst, and a change between any two was off by 4.4% (root mean square). Between like glasses of one series it did no better than keeping the volume of an atom constant. The error follows the composition, for a reason that is unchecked. Ge–As–Se glasses with at most 25% Ge and at least 60% Se were 6 to 10% too light and GeS₂ 12%, while selenides with 33 to 40% Ge were within 2%, glasses with Ga within about 3%, and tellurides 0 to 5% too light. The number density is the same quantity over the known mean mass, so it has the same errors. No deposited film was compared, and nor was any gap, formation energy or coordination number.", "properties": {"density": {"bar": "met", "least_change_taken_as_resolved": "13%"}, "number density": {"bar": "met", "least_change_taken_as_resolved": "13%"}}}, "density_g_per_cm3": {"mean": 4.779, "standard_error": 0.007}, "atoms_per_nm3": {"mean": 32.655, "standard_error": 0.049}, "mean_coordination": {"mean": 2.523, "standard_error": 0.008}, "formation_energy_ev_per_atom": {"mean": -0.117, "standard_error": 0.002}, "r2scan_gap_ev": null, "r2scan_gap_without_tail_states_ev": {"mean": 1.583, "standard_error": 0.012}, "hse06_gap_ev": null, "hse06_gap_without_tail_states_ev": {"mean": 2.004, "standard_error": 0.015}, "each_glass_density_g_per_cm3": [4.793, 4.817, 4.784, 4.765, 4.8, 4.769, 4.751, 4.753, 4.792, 4.817, 4.757, 4.805, 4.723, 4.818, 4.755, 4.757], "neighbours": {"As": {"As": {"number": 0.167, "distance_angstrom": 2.551}, "Sb": {"number": 0.039, "distance_angstrom": 2.793}, "Se": {"number": 2.829, "distance_angstrom": 2.443}}, "Sb": {"As": {"number": 0.029, "distance_angstrom": 2.793}, "Sb": {"number": 0.003, "distance_angstrom": 3.023}, "Se": {"number": 3.194, "distance_angstrom": 2.68}}, "Se": {"As": {"number": 0.802, "distance_angstrom": 2.443}, "Sb": {"number": 1.224, "distance_angstrom": 2.68}, "Se": {"number": 0.083, "distance_angstrom": 2.359}}}, "small_cells": {"asked": 6, "relaxed": 6, "with_hse06": 6, "whose_relaxation_ended_early": 0, "with_crystalline_order": 0}, "second_potentials_density_g_per_cm3": {"mean": 4.893, "standard_error": 0.007}, "notes_on_the_results": {"why_null": "Values of r2scan_gap_ev and hse06_gap_ev that aren't known to be sound are left out."}, "run_times": ["the first learned potential's quench at 0.5 K/ps in LAMMPS, 4 melts to a run, 4 runs (400 atoms): 6,235 to 6,704 s each on 4 vCPUs (AMD EPYC).", "the second learned potential's quench at 0.5 K/ps in LAMMPS, 16 melts to a run: 4,517 s on 16 vCPUs (Intel Xeon).", "the second learned potential's quench of small cells in LAMMPS, 6 cells to a run: 166 s on 8 vCPUs (AMD EPYC).", "r²SCAN-D3 relaxation of the atoms in the DFT code, 6 cells to a run: 1,053 s on 16 vCPUs (Intel Xeon).", "HSE06 single point, 6 cells to a run: 517 s on 16 vCPUs (Intel Xeon).", "r²SCAN-D3 single point, 6 cells to a run: 95 s on 16 vCPUs (Intel Xeon)."]}